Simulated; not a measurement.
{"title": "AsH* → As* + H*, bridging the two atoms of one dimer (Ge and Ge) on Si(001)-2×1, with its top layer of Ge", "sort": "decomposition of an adsorbed fragment", "process": "epitaxy on Si from the vapour, or its doping, pretreatment or contamination", "equation": "AsH* → As* + H*", "surface": "Si(001)-2×1, with its top layer of Ge: rows of dimers, eight to a cell. It is clean but for the reacting site. The site is the two atoms of one dimer (Ge and Ge), which the group bridges. In the equation, * marks a group on the surface.", "series": [{"series": "decomposition of an adsorbed fragment, as the reaction changes (crystal: Si; face: (001)-2×1; cover of the other sites: none; top layers: with its top layer of Ge; bridging the two atoms of one dimer (Ge and Ge))", "what_changes": "the reaction", "here": "AsH* → As* + H*"}, {"series": "decomposition of an adsorbed fragment, as the top layers change (reaction: AsH* → As* + H*; crystal: Si; face: (001)-2×1; cover of the other sites: none; site: the two atoms of one dimer, bridged)", "what_changes": "the top layers", "here": "with its top layer of Ge, bridging the two atoms of one dimer (Ge and Ge)"}, {"series": "decomposition of an adsorbed fragment, as the site changes (reaction: AsH* → As* + H*; crystal: Si; face: (001)-2×1; cover of the other sites: none; top layers: with its top layer of Ge)", "what_changes": "the site", "here": "bridging the two atoms of one dimer (Ge and Ge)"}], "method": {"slab": "The slab has 7 atomic layers, and was built at the bulk's r²SCAN+rVV10 lattice constants. Its lowest two layers are held, as is the underside's ending of H. The top's reconstruction and cover were chosen, and weren't tested against others. For this record DFT relaxed all but the 64 held atoms of the slab's 146 (Ge₁₆Si₉₆AsH₃₃), in a periodic cell of 15.37 by 15.37 Å at 90° (2.36 nm²) that is 25 Å high. Any DFT that went into making the slab beforehand, as for its lattice constants, was done in our DFT code, another plane-wave PAW code.", "dft": "Plane-wave PAW DFT in VASP 6.6.1, with a cutoff of 500 eV, the single k-point (0.25, 0.25), Gaussian smearing of 0.02 eV and a dipole correction. The PAW datasets are VASP's As_d, Ge_d, H_GW and Si, whose projectors are applied in real space on slabs. Structures were converged on r²SCAN+rVV10's own forces, to 0.03 eV/Å unless a doubt says otherwise, by our optimiser, in which a learned potential only chooses the next point. Each energy is then a single point from a fresh start, with its total moment held at a whole number. Where a closed shell on a slab had orbitals that polarise easily, or a narrow gap, a start with opposed moments was tried too, and a triplet if that won, if the gap was narrow or, in r²SCAN+rVV10, if one atom had filled and empty levels close together. A molecule with a small gap was tried at other total moments. Other methods began from r²SCAN+rVV10's moments, and on a slab kept an open shell's total. The lowest state is given, and that search can miss a lower one. The values in HSE06-D3(BJ), rev-vdW-DF2 and RPBE are such single points on r²SCAN+rVV10's structures, and not those methods' own minima or saddles. RPBE has no dispersion term, so can put a state that dispersion binds, as it does a large adsorbed molecule, far too high. Short launches in RPBE start each run, seed its spins, and print the charges of r²SCAN+rVV10's orbitals, which they then hold still. Their energies and forces, of which VASP can warn, aren't used.", "search": "Paths were searched with the potential PET-MAD (PET-MAD-S 1.6, learned from r²SCAN without spin), with D3(BJ) added. From 4 choices of reacting atoms it relaxed 104 poses with the bonds half made, tried to climb from 10 of them to saddles, and drove the bonds from 10 other starts, and found 11 paths, repeats included. 2 of the lowest paths were then tried in DFT. The record gives one that runs downhill from the gas if there is one, and otherwise the lowest, preferring those without side reactions. Each saddle has a negative curvature in DFT, and was followed down on both sides. A lower path, or another reaction altogether, may exist.", "zero_point_terms": "They are harmonic, from the vibrations of 8 atoms at and around the reacting bonds, with all the others held. Each is for r²SCAN+rVV10's own states, and needn't suit a method whose value is between others. DFT's are from central differences of 0.03 Å, which soften the turning of an X–H, so that a free H₂'s or HF's reads up to about 200i cm⁻¹. "}, "known_errors": ["This sort of step missed our check against measurements. Against a barrier that we estimated from the measured lifetime of SiH₃ on Si(001) and an assumed prefactor, with zero-point terms added and the lowest of our mechanisms, r²SCAN+rVV10 was 0.34 eV too low (36% of its size). On the same structures the error was 0.34 eV (37%) in HSE06-D3(BJ), 0.53 eV (56%) in rev-vdW-DF2, 0.40 eV (43%) in RPBE. These checks, and any counts of repeated searches, are from calculations in our DFT code, another code. On our DFT code's structures for 81 cases, VASP's barriers and energies differed from that code's by a mean 0.016 eV in r²SCAN+rVV10 (1.4% of their mean size), by 0.009 eV or less in HSE06-D3(BJ) and RPBE (under 1%), and by 0.031 eV in rev-vdW-DF2 (3%). In the 38 quickest of 64 cases that were repeated whole, r²SCAN+rVV10's values differed by a median 0.013 eV (1%). But three of those searches ended with another path or site, and had values up to fourfold, or 1.5 eV, apart.", "In 94 random steps of this kind, a second search with two to four times the tries found a path more than 0.1 eV lower, or one with no barrier, in 6, where barriers averaged 1.0 eV. Six slower ones hadn't ended, and neither search can find a mechanism that wasn't among its routes.", "In our DFT code, a finer k-mesh moved barriers and reaction energies by under 0.01 eV on average (under 1%), and by 0.17 eV at most.", "Energies are electronic ones, extrapolated to no smearing, with no zero-point, thermal or entropy terms and no spin–orbit coupling. They hold for this slab and coverage, and the slab's size wasn't varied for this case."], "doubts": ["Some of these results are doubtful; see the notes after them."], "reacting_bonds": {"site_and_mechanism": "the group's H moves to a surface Ge atom that is two bonds from its site", "bonds_to_form": ["H146–Ge8"], "bonds_to_break": ["As145–H146"]}, "outcome": "One saddle was found on the path.", "values": [{"quantity": "barrier", "definition": "The energy of the saddle less that of the surface before the step.", "eV": {"r²SCAN+rVV10": 0.97, "HSE06-D3(BJ)": 1.13, "RPBE": 0.96}, "agreement": "The slab's 3 methods with dispersion span 0.22 eV, or 23% of r²SCAN+rVV10's value.", "zero_point_term_to_add_eV": {"r²SCAN+rVV10": -0.07}}, {"quantity": "reverse barrier", "definition": "The energy of the saddle less that of the path's end.", "eV": {"r²SCAN+rVV10": 0.71, "HSE06-D3(BJ)": 0.78}, "zero_point_term_to_add_eV": {"r²SCAN+rVV10": -0.07}}, {"quantity": "reaction energy", "definition": "The energy of the path's end less that of the surface before the step. It's negative where the step releases energy. The product is the minimum in which this path ends, and may not be the lowest.", "eV": {"r²SCAN+rVV10": 0.26, "HSE06-D3(BJ)": 0.36}, "zero_point_term_to_add_eV": {"r²SCAN+rVV10": 0.0}}], "rate_constants": {"about": "log₁₀ of rates in s⁻¹ over one saddle at one site, by harmonic transition-state theory. Each takes its method's energies, and r²SCAN+rVV10's quantum vibrations of the atoms that the zero-point terms cover, with those under 50 cm⁻¹ raised to that. The spread is that of the methods with dispersion. It isn't the whole error, since tunnelling, other paths, anharmonic motion and the other atoms' entropy are left out. None is given where a barrier is too low for the theory, or from a molecule that the method binds by under 3kT. They haven't been checked against measurements, and aren't rates of growth or etching.", "tables": [{"of": "From the surface before the step over the saddle.", "rates": [{"celsius": 400, "log10_per_second": {"r²SCAN+rVV10": 6.1, "HSE06-D3(BJ)": 4.9, "RPBE": 6.3}, "spread_in_decades": 1.7}, {"celsius": 600, "log10_per_second": {"r²SCAN+rVV10": 7.7, "HSE06-D3(BJ)": 6.8, "RPBE": 7.9}, "spread_in_decades": 1.3}, {"celsius": 800, "log10_per_second": {"r²SCAN+rVV10": 8.8, "HSE06-D3(BJ)": 8.0, "RPBE": 8.8}, "spread_in_decades": 1.1}, {"celsius": 1000, "log10_per_second": {"r²SCAN+rVV10": 9.5, "HSE06-D3(BJ)": 8.8, "RPBE": 9.5}, "spread_in_decades": 0.9}]}, {"of": "Backwards from the path's end over the saddle.", "rates": [{"celsius": 400, "log10_per_second": {"r²SCAN+rVV10": 8.1, "HSE06-D3(BJ)": 7.6, "RPBE": 9.8}, "spread_in_decades": 2.5}, {"celsius": 600, "log10_per_second": {"r²SCAN+rVV10": 9.2, "HSE06-D3(BJ)": 8.8, "RPBE": 10.6}, "spread_in_decades": 2.0}, {"celsius": 800, "log10_per_second": {"r²SCAN+rVV10": 10.0, "HSE06-D3(BJ)": 9.6, "RPBE": 11.0}, "spread_in_decades": 1.6}, {"celsius": 1000, "log10_per_second": {"r²SCAN+rVV10": 10.5, "HSE06-D3(BJ)": 10.2, "RPBE": 11.4}, "spread_in_decades": 1.3}]}]}, "notes": ["A separate search over sites and conformers found no product of this equation alone that lies more than 0.05 eV below this path's.", "HSE06-D3(BJ)'s exact exchange is on VASP's coarser grid (PRECFOCK = Fast). "], "states": {"about": "All of these are r²SCAN+rVV10's, unless a key names another method. An atom's number is its place in the cell, and a bonded neighbour is any atom within about 1.3 times the sum of the covalent radii, which at a saddle can be a mere contact. Energies count from the surface before the step, with any arriving gas far away. An imaginary wavenumber is from DFT's curvature along a direction that the optimiser's model gave, so its size is roughly a lower limit. Stiff vibrations are the harmonic ones above 1300 cm⁻¹, of the atoms around the reacting bonds alone. An atom's moment is that within its Voronoi cell. A slab's gap and edges are those of the whole thin slab at its k-points, surface states and underside included, so they aren't the material's own. Those points omit Γ, so they can overstate even the slab's gap, and serve only to compare states. The dipole is the whole cell's, and is positive where its positive end is on top. Bader's charges are left out where their basins were doubtful, and on a slab with covalent bonds between like atoms, where their signs can mislead. Hirshfeld's are on another scale, and are usually several times smaller. ", "in_order": [{"state": "the surface before the step", "is": "a minimum", "energy_eV": 0.0, "lengths_Å": {"H146–Ge8": 5.95, "As145–H146": 1.53}, "stiff_vibrations_per_cm": [2118], "bonded_neighbours_Å": {"Ge8": "Si24 2.36, Si20 2.36, Ge7 2.51", "As145": "H146 1.53, Ge12 2.45, Ge11 2.47", "H146": "As145 1.53"}, "hirshfeld_charges_e": {"Ge8": 0.11, "As145": 0.04, "H146": -0.03}, "gap_eV": {"r²SCAN+rVV10": 0.65, "HSE06-D3(BJ)": 0.99}, "band_edges_from_the_vacuum_eV": {"r²SCAN+rVV10": {"highest_filled": -5.09, "lowest_empty": -4.44}, "HSE06-D3(BJ)": {"highest_filled": -5.18, "lowest_empty": -4.19}}, "dipole_e_Å": -0.02}, {"state": "the path's start", "is": "a minimum", "energy_eV": -0.02, "lengths_Å": {"H146–Ge8": 3.23, "As145–H146": 1.53}}, {"state": "the saddle", "is": "a saddle", "energy_eV": 0.97, "lengths_Å": {"H146–Ge8": 1.65, "As145–H146": 2.33}, "angles_deg": {"As145–H146–Ge8": 137}, "imaginary_wavenumber_per_cm": 532, "stiff_vibrations_per_cm": [1402], "bonded_neighbours_Å": {"Ge8": "H146 1.65, Si24 2.38, Si20 2.45, Ge7 2.47", "As145": "Ge12 2.35, Ge11 2.44", "H146": "Ge8 1.65"}, "hirshfeld_charges_e": {"Ge8": 0.02, "As145": -0.05, "H146": -0.06}, "gap_eV": {"r²SCAN+rVV10": 0.49, "HSE06-D3(BJ)": 0.75}, "dipole_e_Å": -0.09}, {"state": "the path's end", "is": "a minimum", "energy_eV": 0.26, "lengths_Å": {"H146–Ge8": 1.53, "As145–H146": 3.96}, "stiff_vibrations_per_cm": [2075], "bonded_neighbours_Å": {"Ge8": "H146 1.53, Si24 2.38, Si20 2.39, Ge7 2.50", "As145": "Ge12 2.39, Ge11 2.39", "H146": "Ge8 1.53"}, "hirshfeld_charges_e": {"Ge8": 0.05, "As145": 0.01, "H146": -0.06}, "moments_muB": {"cell": 0.0, "As145": -0.67, "Ge7": 0.57}, "gap_eV": {"r²SCAN+rVV10": 0.56, "HSE06-D3(BJ)": 0.9}, "dipole_e_Å": -0.04}]}, "structures": {"about": "Positions in Å of the reacting groups and the atoms that hold them, with the vacuum along +z. The slab is periodic in its plane, so two bonded atoms may be printed a cell apart. The minima and saddles are r²SCAN+rVV10's.", "the path's start": "Ge7 8.69 3.77 14.67; Ge8 11.08 3.84 15.44; Ge11 8.42 7.68 14.93; Ge12 10.95 7.69 14.86; Si20 11.47 2.07 13.79; Si24 11.43 5.62 13.80; As145 9.73 7.79 17.00; H146 9.74 6.27 17.09", "the saddle": "Ge7 8.48 3.78 14.59; Ge8 10.86 4.02 15.19; Ge11 8.22 7.58 15.21; Ge12 10.96 7.70 14.92; Si20 11.50 2.05 13.88; Si24 11.44 5.75 13.66; As145 9.89 7.15 16.94; H146 10.66 5.00 16.51", "the path's end": "Ge7 8.32 3.79 15.02; Ge8 10.82 3.84 15.05; Ge11 8.30 7.67 14.99; Ge12 10.92 7.72 14.93; Si20 11.46 1.95 13.73; Si24 11.46 5.73 13.76; As145 9.67 7.33 16.92; H146 11.41 3.80 16.47"}, "notes_on_the_results": {"doubts": ["A lower electronic state turned up at the path's end, and was relaxed there. The path itself was followed in a higher one."]}, "run_times": ["relaxations with the learned potential PET-MAD and D3(BJ) (146 atoms): 60 s on 8 vCPUs (AMD EPYC).", "r²SCAN+rVV10 relaxation in VASP, with the learned potential PET-MAD choosing the steps, 5 runs (146 atoms): 880 to 4,330 s each on 32 vCPUs (AMD EPYC, Intel Xeon).", "r²SCAN+rVV10 single point in VASP, after a rough start in RPBE, 11 runs (146 atoms): 1,272 to 4,149 s each on 32 vCPUs (AMD EPYC, Intel Xeon).", "search for the step's paths with the learned potential PET-MAD and D3(BJ) (146 atoms): 2,964 s on 16 vCPUs (Intel Xeon).", "r²SCAN+rVV10 search for saddles and their ends in VASP, with the learned potential PET-MAD choosing the steps, 2 runs (146 atoms): 11,941 to 13,711 s each on 32 vCPUs (AMD EPYC, Intel Xeon).", "rev-vdW-DF2 single point in VASP, after a rough start in RPBE, 4 runs (146 atoms): 1,772 to 3,156 s each on 16 vCPUs (AMD EPYC, Intel Xeon).", "RPBE single point in VASP, after a rough start in RPBE, 4 runs (146 atoms): 480 to 1,548 s each on 16 vCPUs (AMD EPYC, Intel Xeon).", "HSE06-D3(BJ) single point in VASP, after a rough start in RPBE, 5 runs (146 atoms): 2,927 to 10,311 s each on 32 vCPUs (AMD EPYC, Intel Xeon).", "r²SCAN+rVV10 force constants by finite differences in VASP, 5 runs (146 atoms): 8,042 to 13,236 s each on 32 vCPUs (AMD EPYC).", "rev-vdW-DF2 single point in VASP, after a rough start in RPBE (146 atoms): 1,208 s on 32 vCPUs (AMD EPYC).", "RPBE single point in VASP, after a rough start in RPBE (146 atoms): 424 s on 32 vCPUs (AMD EPYC).", "search for the lowest product with the learned potential PET-MAD and D3(BJ) (146 atoms): 398 s on 16 vCPUs (AMD EPYC)."]}